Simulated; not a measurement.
{"fragment": "Ti(HBr)N", "formula": "TiHNBr", "face": "TiN(100)", "about": "Part of a network of reactions for the thermal atomic layer deposition of TiN on itself. The slab was cut from the crystal at rev-vdW-DF2's lattice (a = 4.230 Å), and is 6.4 Å thick, with its lowest 50% of atoms held and N and Ti outermost. In rev-vdW-DF2 it had the lowest surface energy of 6 endings with the film's own formula, of 6 low-index faces that aren't polar, each in its smallest cell. In rev-vdW-DF2's tests of this slab with Cl, CO and an adatom, a finer k-mesh than the energies' moved an energy of adsorption by up to 0.03 eV (1.4%), a wider cell (where the site was the same) by 0.010 eV (0.5%), and more held layers by 0.12 eV (6.2%), where the percentages are of those energies' mean size. Its low work function can bring the program's warning of density in the vacuum, but 7.5 Å more vacuum moved the energies of NH₃, NH₂ and Br by under 0.001 eV (0.1% of their binding). Vibrations are taken on a rigid slab, so by the reduced mass the stretch of a bond to one of its N, other than H's, can be a quarter or more too low.", "method": "Plane-wave PAW DFT. rev-vdW-DF2 made the structures and vibrations, from starts that learned potentials proposed, and r²SCAN+rVV10, optB88-vdW and RPBE are single points on those structures. optB88-vdW is close kin to rev-vdW-DF2, so their agreement shows little, and RPBE has no dispersion, so it binds large fragments too weakly. A star marks what is adsorbed. Each fragment is alone in its cell on a clean face, where a film that grows is crowded and rough. Energies are electronic, with no zero-point energy unless they say so. The slab is Ti48N48, with its lowest 48 atoms held, in a cell of 1.07 nm² by 25 Å, with a dipole correction. Its k-mesh is 2×2 shifted for structures and 3×3 for energies, which are extrapolated from a Gaussian smearing of 0.2 eV. Each energy had a search for lower electronic states. rev-vdW-DF2's also tested for a magnet, and the other methods have spin only where it found one. Free molecules and solids were relaxed in rev-vdW-DF2 too, in cells and meshes of their own, and each method has one cutoff for them and the slab. Atoms count as bonded within 1.22 times the sum of their covalent radii plus 0.1 Å, and hollows of different stacking aren't told apart. Wavenumbers are with the slab held still, so by the reduced mass the stretch of a bond to one of its atoms is too low, by up to about half where that atom is much the lighter.", "search": "The learned potential PET-MAD relaxed 112 starts, which were made by docking it at random sites. It then tried 64 changes to the lowest. Another learned potential relaxed 144 more starts. DFT relaxed 4 of the proposed structures.", "known_errors": ["Against 9 binding energies of H, O and small molecules on Ru, Rh and Ir, derived from measurements, the mean absolute error was 0.33 eV (29% of the mean size) in rev-vdW-DF2, 0.49 (43%) in r²SCAN+rVV10, 0.33 (29%) in optB88-vdW and 0.29 (25%) in RPBE. In rev-vdW-DF2, all of them were too strong. RPBE's error is mostly that of NH₃ and two alkanes, which it binds too weakly or not at all. In rev-vdW-DF2, 7 differences between them of over 0.2 eV (0.61 on average) were 25% off, and 100% had the right sign. So rev-vdW-DF2 missed our pass mark (0.2 eV and 25%, with differences under 50% off and 85% right in sign). Trends between faces are barely tested. No measured case had a halogen, a precursor or a large ligand, or was on Mo or a compound.", "In all 26 whole reactions that were checked against tabulated enthalpies (of metal halides, carbonyls and RuO₄), all four methods put the way from the gaseous precursor to the film too far uphill, by a mean 1.6 to 1.9 eV a molecule (47% to 57% of the mean size). Their spread doesn't show this error, and how it's shared among the steps is unknown.", "A random 75 early fragments were searched again, about three times as hard and from another seed. In rev-vdW-DF2 that found a state over 0.1 eV lower (3% of a mean formation energy) in 6 of them, by at most 0.8 eV. The larger ones among them had had about 50 to 65 starts on PET-MAD, where later ones have 112."], "first_starts_that_became_something_else_on_PET-MAD": {"TiNBr* + H*": 78, "Ti(NH)Br*": 11, "TiHNBr*": 5}, "formation_energy_eV": {"reaction": "Ti(solid) + HBr(g) + NH3(g) → Ti(HBr)N* + 1.5 H2(g)", "rev-vdW-DF2": 0.52, "r²SCAN+rVV10": 0.53, "optB88-vdW": 0.27, "RPBE": 1.21, "range": "0.94 eV, 149% of their mean size (0.26 eV without RPBE)", "signs": "agree"}, "in_rev-vdW-DF2": {"bonded": "Ti to 1 N and 4 Ti; N to 1 Ti", "bonds_to_the_slab_Å": {"Ti1–N(s)": [1.93], "Ti1–Ti(s)": [2.74, 2.98, 3.05, 3.08], "N4–Ti(s)": [1.88]}, "own_bonds_Å": {"Ti1–Br2": 2.67, "Br2–H3": 1.51, "Ti1–N4": 1.75}, "bader_charge_e": -0.17, "bader_charges_e": {"Ti1": 1.23, "Br2": -0.26, "H3": 0.08, "N4": -1.22}, "work_function_eV": {"clean": 3.17, "with_it": 3.3}, "d_band_centre_of_the_bonded_atoms_when_clean_eV": 0.79, "largest_move_of_a_slab_atom_Å": 0.36, "wavenumbers_cm-1": "8 18 66 93 184 193 202 332 410 557 793 1785", "structure_Å": "Ti1 0.00 0.00 1.96; Br2 -0.62 1.87 3.76; H3 -0.36 1.39 5.16; N4 0.28 -1.72 2.04; Ti(s) -2.22 -0.35 -0.10; Ti(s) 0.36 -2.08 0.20; Ti(s) 2.10 0.51 -0.10; Ti(s) -0.50 2.22 -0.12; N(s) -0.06 0.07 0.02"}, "doubts": ["Some of these results are doubtful; see the notes after them."], "notes_on_the_results": {"doubts": ["In DFT 2 of its 4 starts didn't stay whole, and the lowest of those became TiHNBr*, so this minimum may be a high and short-lived one, whose energy is no guide to how strongly the face binds it."]}, "run_times": ["a search for a fragment's poses with the learned potential PET-MAD (100 atoms): 631 s on 16 vCPUs (Intel Xeon).", "relaxations with a learned potential, and not DFT (100 atoms): 27 s on one shared H100.", "rev-vdW-DF2 relaxation of a slab, 5 runs (96 to 100 atoms): 72 to 450 s each on 16 vCPUs (AMD EPYC, Intel Xeon).", "rev-vdW-DF2 single point on a slab, with a search for lower electronic states, 3 runs (96 to 100 atoms): 53 to 1,163 s each on 16 vCPUs (AMD EPYC, Intel Xeon).", "r²SCAN+rVV10 single point on a slab, with a search for lower electronic states, 2 runs (96 to 100 atoms): 135 to 141 s each on 16 vCPUs (AMD EPYC).", "optB88-vdW single point on a slab, with a search for lower electronic states, 2 runs (96 to 100 atoms): 53 to 55 s each on 16 vCPUs (AMD EPYC).", "RPBE single point on a slab, with a search for lower electronic states, 2 runs (96 to 100 atoms): 64 to 125 s each on 16 vCPUs (Intel Xeon).", "rev-vdW-DF2 force constants of an adsorbate by finite differences in the DFT code (100 atoms): 589 s on 16 vCPUs (Intel Xeon)."]}